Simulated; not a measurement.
{"formula": "MgTiO3", "space_group": "R-3", "property": "the elastic constants, and the bulk, shear and Young's moduli, in HSE06+D3", "method": {"name": "small strains in HSE06, starting from the crystal as relaxed in HSE06+D3", "program": "dft", "run_in": "HSE06+D3", "as_run": ["The DFT code strained the relaxed crystal in HSE06+D3. Its stresses are corrected for a coarse k-mesh by runs of r²SCAN+rVV10."], "in_general": "The crystal is relaxed in HSE06, with D3 dispersion if its ground state is in HSE06+D3 or has layers, chains or molecules, and strained slightly along each independent direction, in its magnetic order. Each cell's atoms are relaxed on a coarse k-mesh, and r²SCAN's change of stress on a fine one corrects for that, except in magnetic, correlated or nearly gapless insulators. The moduli are Hill's means at 0 K. The DFT code relaxes the crystal and each strained cell's atoms, and gives the stresses. Our own scripts combine them and fit the constants."}, "notes": ["The DFT code strained the relaxed crystal in HSE06+D3. Its stresses are corrected for a coarse k-mesh by runs of r²SCAN+rVV10."], "values": {"bulk_modulus_in_HSE06+D3_in_GPa": 193, "shear_modulus_in_HSE06+D3_in_GPa": 102, "Young's_modulus_in_HSE06+D3_in_GPa": 259}, "structure": {"cell": {"a": 5.004, "c": 13.707}, "sites": [["Mg", "6c", 0, 0, 0.145], ["Ti", "6c", 0, 0, 0.3554], ["O", "18f", 0.0183, 0.3718, 0.9201]], "relaxed_in": "HSE06+D3", "starting_structure": "a measured one from the Crystallography Open Database"}, "notes_on_the_results": {"notes": ["Elastic constants in GPa (atoms relaxed under strains of about 1%, x along a and y in the plane of a and b): C₁₁ = 369, C₁₂ = 159, C₁₃ = 100, C₃₃ = 299, C₄₄ = 93.1, C₁₄ = 15.4, C₁₅ = 6.0.", "A polycrystal, by Hill's mean: bulk modulus 193 GPa, shear modulus 102 GPa, Young's modulus 259 GPa, Poisson's ratio 0.28.", "Held at the hybrid's lattice and not its own, and with its atoms relaxed, r²SCAN+rVV10 gives a bulk modulus of 204 GPa and a shear modulus of 101 GPa."]}, "run_times": {"this_calculation": ["r²SCAN+rVV10 relaxation in a fixed cell for the elastic constants, 5 runs (10 atoms, 6×6×6 k-mesh): from 23 s (5 steps) to 98 s (6 steps) on 16 vCPUs (Intel Xeon), summing to 5.0 min.", "HSE06+D3 relaxation in a fixed cell for the elastic constants, 4 runs (10 atoms, 3×3×3 k-mesh): from 61 s (4 steps) to 1.7 min (5 steps) on 16 vCPUs (Intel Xeon), summing to 5.3 min.", "r²SCAN+rVV10 single point for the elastic constants, 6 runs (10 atoms): from 5 s (3×3×3 k-mesh) to 17 s (6×6×6 k-mesh) on 4 vCPUs (Intel Xeon), summing to 55 s.", "r²SCAN+rVV10 single point for the elastic constants, 2 runs (10 atoms, 6×6×6 k-mesh): 4 to 11 s each on 16 vCPUs (Intel Xeon).", "Together these used 2.9 vCPU-hours."]}}